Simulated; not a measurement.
{"formula": "Nb4VMo3", "space_group": "Pmmm", "property": "relaxed structure and formation energy", "method": {"name": "r²SCAN", "program": "dft", "known_error": "On magnetic metals in our tests, it missed measured formation enthalpies by 0.08 eV per atom and volumes by 2% on average. Its competing phases and elements may have used any of our builds. Put on one zero, their energies agreed within 0.13 meV per atom in nine of ten, but about one magnetic run in fifty ended in another state."}, "notes": ["A learned potential took the relaxation's first steps, and DFT finished it. No distortion of lower symmetry was looked for, except any that an order of spins or orbitals brings, so the crystal may be unstable against one.", "The hull is built from a list of measured and predicted phases of these elements, in the same method. Most of those were relaxed by a learned potential and then loosely by DFT, which in a few left the potential's cell as it was.", "In our tests the cohesive energies of 22 transition metals missed by 0.4 eV per atom on average, and a compound carries its elements' errors in proportion.", "The states at the Fermi level are averaged over about 0.1 eV.", "A label such as Nb1 counts that element's sites, in the structure's order.", "The formation energy is relative to bcc Nb, bcc V and bcc Mo.", "Our list of phases has no other structure of this formula, so none was compared.", "A non-collinear magnetic order, of which none was calculated, may be lower.", "r²SCAN can give a metal moments that are too large, or that the real one lacks, and can choose the wrong order."], "structure": {"cell": {"a": 3.216, "b": 4.532, "c": 9.086}, "sites": [["Nb", "1a", 0, 0, 0], ["Nb", "1c", 0, 0, 0.5], ["Nb", "2r", 0, 0.5, 0.2511], ["V", "1f", 0.5, 0.5, 0], ["Mo", "1h", 0.5, 0.5, 0.5], ["Mo", "2s", 0.5, 0, 0.2457]], "relaxed_in": "r²SCAN", "before_relaxation": {"source": "a calculated one from the Alexandria database", "space_group": "Pmmm", "cell": {"a": 3.226, "b": 4.552, "c": 9.102}, "sites": [["Nb", "1a", 0, 0, 0], ["Nb", "1c", 0, 0, 0.5], ["Nb", "2r", 0, 0.5, 0.2486], ["V", "1f", 0.5, 0.5, 0], ["Mo", "1h", 0.5, 0.5, 0.5], ["Mo", "2s", 0.5, 0, 0.246]]}}, "values": {"formation_energy_eV_per_atom": -0.093, "energy_above_hull_meV_per_atom": 25, "cohesive_energy_eV_per_atom": 6.0, "band_gap_eV": 0.0, "states_at_fermi_level_per_eV_per_atom": 0.78, "unenhanced_sommerfeld_coefficient_mJ_per_K2_per_mol_of_atoms": 1.83, "density_g_per_cm3": 8.91, "volume_Å3_per_atom": 16.55, "magnetic_order": "antiferromagnetic", "kind_of_order_is_decided_in_this_method": true, "net_moment_μB_per_formula_unit": 0.0, "dimensions_of_bonding": 3, "is_polar": false, "nearest_neighbours_Å": {"Nb–Mo": 2.75, "Nb–V": 2.78}, "neighbours": {"Nb1": "4 Mo at 2.75 Å, 4 V at 2.78 Å and 6 Nb at 3.22 Å", "Nb2": "8 Mo (4 at 2.78 and 4 at 2.81 Å) and 6 Nb (4 at 3.20 and 2 at 3.22 Å)", "Nb3": "6 Mo (2 at 2.77 and 4 at 2.78 Å), 2 V at 2.79 Å and 6 Nb (2 at 3.20 and 4 at 3.22 Å)", "V": "8 Nb (4 at 2.78 and 4 at 2.79 Å), 4 Mo at 3.18 Å and 2 V at 3.22 Å", "Mo1": "8 Nb (4 at 2.77 and 4 at 2.78 Å) and 6 Mo (2 at 3.22 and 4 at 3.24 Å)", "Mo2": "8 Nb (2 at 2.75, 4 at 2.78 and 2 at 2.81 Å), 2 V at 3.18 Å and 4 Mo (2 at 3.22 and 2 at 3.24 Å)"}, "lowest_mixture_of_other_formulas": [{"formula": "Nb5Mo4", "space_group": "P-3m1", "share_of_atoms": 0.75, "formation_energy_eV_per_atom": -0.125, "structure_is_by_analogy": true}, {"formula": "Nb2V3Mo", "space_group": "R-3m", "share_of_atoms": 0.25, "formation_energy_eV_per_atom": -0.1, "structure_is_from": "Alexandria"}], "energy_above_that_mixture_meV_per_atom": 25}, "notes_on_the_results": {"notes": ["The relaxed crystal is itself among the listed phases, one from Alexandria."]}, "run_times": {"relaxation_and_ground_state": ["The learned potential PET-OMat, first guess at the structure, which DFT may not use (8 atoms): 6 s on 4 vCPUs (Intel Xeon).", "r²SCAN single point, 15 runs (8 atoms): from 8 s (224 k-points, light settings) to 23 s (240 k-points, spin-polarised, light settings) on 4 vCPUs (AMD EPYC), summing to 4.0 min.", "r²SCAN single point, 5 runs (spin-polarised): from 9 s (16 atoms, 120 k-points, light settings) to 35 s (16 atoms, 320 k-points) on 16 vCPUs (AMD EPYC), summing to 83 s.", "r²SCAN relaxation, 6 runs: from 9 s (8 atoms, 288 k-points, 4 steps) to 48 s (16 atoms, 320 k-points, spin-polarised, 4 steps) on 16 vCPUs (AMD EPYC), summing to 2.1 min.", "r²SCAN single point with band energies (16 atoms, 320 k-points, bands at 170 k-points, spin-polarised): 52 s on 16 vCPUs (AMD EPYC).", "Together these used 86 vCPU-minutes."]}}